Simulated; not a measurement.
{"formula": "Cd5TeS4", "space_group": "I-4m2", "property": "surface energy and band edges", "of": {"face": "(1 1 10)", "termination": "Cd5TeS4, with Cd5TeS4 at 2.11 Å beneath it as cut"}, "method": {"name": "r²SCAN+rVV10 on a slab, with HSE06 for the band edges that are marked so", "program": "dft", "known_error": "In our tests on ten faces, ionisation energies were on average 0.4 eV off in HSE06 and 0.8 in r²SCAN, and up to 1.1 and 1.7 too low (MgO), and seven faces' affinities 0.3 and 0.4 eV off on average, and up to 0.9 and 1.2; the surface energy is untested."}, "notes": ["The cut breaks 6.3 Cd–S (2.54 to 2.55 Å) and 1.6 Cd–Te (2.78 Å) bonds per nm², for the two new faces together.", "The slab is bare and stoichiometric. A learned potential (PET-OMat) chose its cut and starting positions, from which r²SCAN+rVV10 relaxed it, with its middle held. A reconstruction may have been missed.", "The remaining notes are on the crystal's structure and ground state.", "Without spin–orbit coupling, a narrow gap in r²SCAN+rVV10 of a compound of Sb, Te, Hg or Tl can be too wide as well as too narrow.", "With spin–orbit coupling a gap in r²SCAN+rVV10 is usually too narrow, so it needn't be nearer the real one than the gap without."], "caution": "The crystal's structure or ground state is in some doubt; see the notes after the results.", "values": {"surface_energy_J_per_m2": 0.5, "ionisation_energy_eV": 5.68, "electron_affinity_eV": 4.78, "ionisation_energy_hse06_eV": 5.91, "electron_affinity_hse06_eV": 4.53, "gap_at_face_eV": 0.9, "tensile_surface_stress_averaged_over_directions_N_per_m": 0.2, "outer_atoms_move_out_from_slab_middle_A": {"Cd": {"least": -0.54, "greatest": -0.4}, "S": 0.09, "Te": 0.42}}, "structure": {"cell": {"a": 4.256, "c": 29.538}, "sites": [["Cd", "2a", 0, 0, 0], ["Cd", "4e", 0, 0, 0.1896], ["Cd", "4e", 0, 0, 0.4056], ["Te", "2c", 0, 0.5, 0.25], ["S", "4f", 0, 0.5, 0.0472], ["S", "4f", 0, 0.5, 0.6418]], "relaxed_in": "r²SCAN+rVV10", "starting_structure": "a calculated one from the Materials Project", "slab": {"atoms": 80, "thickness_A": 16.9, "surface_cell": {"a": 6.02, "b": 21.08, "gamma": 90.0}}}, "ground_state": {"method": "r²SCAN+rVV10", "program": "dft", "energy_above_hull_meV_per_atom": 23, "magnetic_order": "none"}, "notes_on_the_results": {"notes": ["The values leave out spin–orbit coupling, which takes the crystal's gap from 0.90 to 0.75 eV, and can move both band edges.", "The remaining notes are on the crystal's structure and ground state.", "Learned potentials relaxed some other structures of this formula and put them higher, and DFT didn't calculate them, so one may still be lower."]}, "run_times": {"this_property": ["The learned potential PET-OMat, first guess at the structure, which DFT may not use (10 atoms): 12 s on 4 vCPUs (AMD EPYC).", "The learned potential PET-OMat, screening and relaxations of candidate slabs, 4 runs (at most 128 atoms): from 34 s (1 face) to 8.9 min (14 faces) on 16 vCPUs, summing to 11 min.", "r²SCAN+rVV10 relaxation in a fixed cell, 5 runs (cell with vacuum): from 32 s (20 atoms, 16 k-points, 4 steps) to 3.6 min (80 atoms, 8 k-points, 5 steps) on 16 vCPUs, summing to 8.9 min.", "r²SCAN+rVV10 relaxation in a fixed cell (50 atoms, 6 k-points, cell with vacuum, 5 steps): 3.5 min on 4 vCPUs (Intel Xeon 6975P-C).", "r²SCAN+rVV10 single point, 9 runs: from 22 s (20 atoms, 9 k-points, cell with vacuum) to 4.8 min (50 atoms, 10 k-points, cell with vacuum) on 4 vCPUs, summing to 15 min.", "r²SCAN+rVV10 single point, 11 runs: from 25 s (50 atoms, 3 k-points, cell with vacuum) to 3.3 min (50 atoms, 52 k-points, cell with vacuum) on 16 vCPUs (AMD EPYC), summing to 15 min.", "r²SCAN+rVV10 single point with band energies, 3 runs (cell with vacuum): from 82 s (40 atoms, 25 k-points, bands at 20 k-points) to 4.8 min (80 atoms, 7 k-points, bands at 15 k-points) on 16 vCPUs (AMD EPYC), summing to 11 min.", "r²SCAN+rVV10 single point with band energies (10 atoms, 81 k-points, bands at 1 k-point): 15 s on 4 vCPUs (AMD EPYC).", "HSE06 single point with band energies (10 atoms, 81 k-points, bands at 1 k-point): 49 s on 16 vCPUs (AMD EPYC).", "HSE06 single point (50 atoms, 3 k-points, cell with vacuum): 46 min on 32 vCPUs (AMD EPYC).", "HSE06 single point, 2 runs (cell with vacuum): 7.8 min (20 atoms, 9 k-points) and 88 min (50 atoms, 4 k-points) on 16 vCPUs (AMD EPYC).", "Together these used 64 vCPU-hours.", "These runs were for 5 cuts of its faces together."]}}